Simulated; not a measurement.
{"material": "amorphous Hf₄₁Zr₃₉Al₂₀ oxide", "nominal_atomic_percent": {"Al": 6.9, "Hf": 14.14, "O": 65.52, "Zr": 13.45}, "how_its_cells_were_made": "The learned potential PET-MAD-S 1.6 cooled 6 melts of about 100 atoms (starting temperature 3900 to 4400 K) at 85 to 280 K/ps, with its pressure corrected to DFT's, to 45% of their starting temperature, and then to 300 K in a few ps. VASP, in r²SCAN+rVV10 without spin, then relaxed each glass's atoms and volume at 0 K. Springs kept the hot anions from pairing. So fast a quench leaves more disorder than a real glass has, and the composition may really crystallise or unmix.", "cell": "Number 6 of 6. One cell's values scatter about the glass's.", "atoms_in_the_cell": {"Al": 8, "Hf": 14, "O": 66, "Zr": 13}, "structure": {"method": "A learned potential's quench, last relaxed in r²SCAN+rVV10 by our DFT code.", "cubic_cell_side_angstrom": 10.672, "positions_angstrom": {"Al": [[9.64, 8.06, 0.02], [3.25, 6.07, 4.88], [2.02, 0.79, 3.56], [6.18, 9.53, 10.41], [6.52, 9.76, 5.53], [5.72, 0.32, 3.35], [6.54, 5.73, 5.28], [8.55, 9.83, 8.11]], "Hf": [[3.92, 5.18, 1.53], [0.64, 8.36, 7.82], [6.67, 6.91, 1.84], [8.82, 5.47, 7.29], [4.51, 3.36, 4.16], [8.39, 1.6, 0.06], [9.86, 2.05, 8.05], [4.52, 4.25, 7.41], [1.21, 4.73, 7.01], [6.52, 4.37, 9.9], [9.63, 4.72, 10.45], [2.37, 3.49, 9.78], [10.33, 0.02, 5.56], [3.36, 9.27, 5.6]], "O": [[5.17, 0.27, 9.75], [9.58, 8.53, 9.01], [3.97, 0.13, 7.3], [3.27, 4.92, 3.53], [2.9, 9.59, 0.54], [9.69, 9.64, 3.93], [9.47, 5.88, 5.32], [8.19, 5.39, 1.53], [3.74, 2.46, 8.2], [7.1, 9.01, 8.9], [4.42, 3.23, 2.13], [7.12, 9.9, 3.67], [3.24, 1.76, 4.35], [5.38, 8.62, 6.43], [2.04, 4.65, 0.82], [8.19, 9.34, 6.26], [2.54, 9.82, 3.43], [7.42, 10.54, 0.59], [5.21, 2.76, 6.05], [4.78, 8.33, 9.44], [6.57, 2.58, 0.32], [6.16, 1.92, 3.78], [2.69, 8.42, 7.45], [10.03, 7.05, 3.13], [4.8, 5.65, 5.78], [10.43, 9.36, 0.98], [4.72, 0.35, 1.95], [0.04, 8.54, 5.97], [2.9, 3.76, 5.99], [6.47, 4.42, 4.04], [2.61, 7.04, 1.65], [4.31, 3.87, 10.39], [1.72, 6.03, 5.69], [8.55, 3.26, 9.34], [8.2, 8.08, 1.03], [10.18, 10.53, 7.59], [0.04, 6.37, 7.82], [7.4, 6.81, 3.9], [0.44, 3.99, 9.37], [8.83, 3.11, 3.89], [9.97, 3.89, 7.0], [1.78, 10.62, 5.87], [6.1, 3.18, 8.36], [9.51, 3.17, 0.98], [1.36, 1.34, 2.0], [0.5, 1.43, 4.33], [7.98, 0.83, 8.7], [7.37, 4.37, 6.33], [4.91, 10.15, 4.63], [5.55, 5.65, 8.49], [10.35, 1.2, 9.97], [3.36, 7.73, 4.4], [2.72, 1.57, 10.43], [5.65, 8.63, 1.21], [0.09, 4.52, 2.84], [6.62, 0.71, 6.29], [2.75, 4.9, 8.32], [1.39, 9.7, 9.22], [5.74, 5.69, 0.56], [10.53, 6.54, 0.31], [8.15, 5.69, 9.3], [4.88, 6.75, 2.66], [7.41, 6.85, 6.54], [9.08, 1.6, 6.12], [9.18, 1.0, 1.97], [1.17, 2.29, 7.5]], "Zr": [[2.77, 1.73, 6.48], [0.86, 6.23, 2.06], [10.4, 2.48, 2.71], [6.0, 7.56, 7.98], [4.64, 1.84, 0.65], [8.78, 5.1, 3.44], [1.12, 0.09, 0.33], [7.37, 2.56, 5.29], [5.69, 1.28, 7.94], [3.75, 8.64, 2.24], [3.4, 9.68, 9.09], [8.63, 9.79, 2.19], [9.12, 7.83, 4.94]]}}, "density": {"method": "The volume that VASP's r²SCAN+rVV10 gave after the learned potential's quench.", "known_error": "It was 4% from the measured density (root mean square) in 45 oxide glasses and dense films.", "g_per_cm3": 6.77}, "thermal_conductivity": {"method": "Calculated by the harmonic theory of Allen and Feldman, in r²SCAN+rVV10 without spin, by our plane-wave PAW DFT code. That relaxed the cell's atoms again at its volume, to 0.003 eV/Å, and found its force constants by perturbation theory, at 500 eV and Γ. They were interpolated to 4×4×4 wavevectors, with the long-ranged forces of the Born charges. A mode's diffusivity sums its couplings to the others by the heat flux, and we gave that sum's delta function a Gaussian's standard deviation of 1.2 meV, which is four spacings of the lower half of the modes. The modes have Bose–Einstein statistics, and the structure is frozen at every temperature. Anharmonicity, the long free paths of sound waves, any electrons' heat and a film's interfaces are left out.", "known_error": "It usually reads low, and it failed its check on films. For about 55 bulk oxide glasses at room temperature, it gave a median 0.8 of the measured value, and 0.65 to 1.1 for eight in ten. About a quarter of those were measured as diffusivities, which we multiplied by our own heat capacities. For 19 oxide and nitride films the median was 0.8 too, but that range was 0.5 to 1.6, and it predicted the changes between one laboratory's films no better than assuming none. In–Zn and In–Ga–Zn oxides read 0.45 to 0.75, and no oxide of Hf or Zr could be checked. Other temperatures are nearly unchecked, and the cold values can be much lower still, as Si₃N₄'s was at 100 K.", "at_300_k_w_per_m_k": 0.945, "along_x_y_and_z_at_300_k_w_per_m_k": [0.955, 0.944, 0.934], "by_temperature_w_per_m_k": {"100 K": 0.429, "150 K": 0.619, "200 K": 0.764, "250 K": 0.869, "300 K": 0.945, "400 K": 1.04, "500 K": 1.09, "600 K": 1.12}}, "dielectric_response": {"method": "Perturbation theory in r²SCAN+rVV10 by our DFT code, on a shifted 2×2×2 mesh, with the ions' part from the harmonic modes at Γ. One soft mode can dominate that part in a cell.", "known_error": "These weren't themselves checked against measurements. In 356 oxide cells both constants were a median 2% above those of a method in VASP, whose static constant erred by about 25% against measured oxides. That one was 1.6 to 1.8 times too high for five of nine films with much La or Zr, and only 0.4 to 0.6 of the four highest measured constants, those of Nb₂O₅, SrTa₂O₆, LaLuO₃ and a bismuth borate.", "electronic_dielectric_constant": 4.25, "static_dielectric_constant": 21.1, "mean_born_charges_e": {"Al": 3.03, "Hf": 4.92, "O": -2.42, "Zr": 5.12}}, "notes_on_the_results": {"remarks": ["1 of the 6 melts showed Bragg peaks at first, and ended amorphous only when cooled again, faster."]}, "run_times": ["r²SCAN+rVV10 relaxation, perturbation theory with a field and Allen–Feldman sums in our DFT code (101 atoms): 667 s on 16 vCPUs (AMD EPYC)."]}